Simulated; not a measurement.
{"formula": "Ba2Cu3In", "space_group": "Fmmm", "property": "magnetic moments under pressure", "method": {"name": "r²SCAN, from cells of slightly less and more volume with the shape and atoms relaxed, at 0 K", "program": "dft", "known_error": "In our tests of r²SCAN on three strongly magnetic metals, the net moment's fall with pressure was within 12% of the measured one in two of them, but three times too small in YFe₂, and in 29 crystals whose d ln m/d ln V was 1 or more, another meta-GGA found no magnetic order in half, and typically differed by a factor of two in the rest."}, "caution": "Some of these results are doubtful; see the notes after them.", "values": {"log_moment_slope_with_log_volume": null, "hydrostatic_bulk_modulus_GPa": 37.3}, "structure": {"cell": {"a": 9.625, "b": 8.952, "c": 15.505}, "sites": [["Ba", "8f", 0.25, 0.25, 0.25], ["Ba", "8g", 0.2384, 0, 0], ["Cu", "8i", 0, 0, 0.1603], ["Cu", "16m", 0, 0.261, 0.4205], ["In", "8i", 0, 0, 0.3364]], "relaxed_in": "r²SCAN", "starting_structure": "a guess, made by putting other elements into a known structure and scaling its cell"}, "ground_state": {"method": "r²SCAN", "program": "dft", "energy_above_hull_meV_per_atom": 141, "magnetic_order": "ferromagnetic", "kind_of_order_is_decided_in_this_method": false}, "notes_on_the_results": {"notes": ["With 2% less and more volume (steps of 0.02 in ln V), and the shape and atoms relaxed, in the same magnetic order, the pressure changes by +0.77 and −0.72 GPa, which is a bulk modulus of 37.3 GPa. Each 1% of volume changes a by 0.53%, b by 0.22% and c by 0.26%.", "The integral of the spin density's size, which is 0.07 μB per atom, changes by +0.92% when squeezed and by −2.73% when stretched. Those make no single slope, as where the spin state changes. The squeezed side alone gives a d ln m/d ln V of −0.46 and the stretched side −1.37, and neither counts as a result.", "The remaining notes are on the crystal's structure and ground state.", "The crystal's relaxation moved far from the starting structure.", "The magnetic order is undecided, since no order with opposed spins was tried. DFT often gives a metal weak moments that the real one lacks, so this one's may not be real."]}, "run_times": {"this_property": ["r²SCAN relaxation in a fixed cell, 8 runs (12 atoms, 288 k-points, spin-polarised): from 22 s (1 step) to 2.2 min (4 steps) on 16 vCPUs, summing to 9.9 min."]}}